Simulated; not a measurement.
{"formula": "Gd3Y13O24", "space_group": "P1", "property": "piezoelectric response", "method": {"name": "r²SCAN, from the Berry phases and stresses of strained cells, the Born charges and the vibrations at Γ, at 0 K, with those charges from Berry phases, and with the electronic permittivity in HSE06, in its magnetic order", "program": "dft", "known_error": "In our tests of r²SCAN on three crystals like wurtzite, d₃₃ was 2 to 20% from the measured one, and a soft crystal's coefficients, or those whose electrons' and atoms' parts largely cancel, can be much further off; none of those tests was on a magnet."}, "notes": ["Perturbation theory here doesn't take r²SCAN with spin, so the electronic permittivity, on which k² and g rest in part, is HSE06's. In our tests HSE06's electronic permittivity was 5% below the measured one in MnO, and 7 to 25% below PBEsol+U's in four oxides.", "The coefficients are the independent ones of one domain, in Voigt's notation, with x along a and y in the plane of a and b. e is for a held strain, and d for a free crystal. Both change sign in the inverted crystal.", "The remaining notes are on the crystal's structure and ground state.", "The gap in r²SCAN is typically 20 to 30% too narrow, by our tests.", "r²SCAN can choose the wrong magnetic order, or give one to a crystal that really has none."], "caution": "Some of these results are doubtful; see the notes after them.", "structure": {"cell": {"a": 9.208, "b": 9.224, "c": 9.224, "alpha": 109.5, "beta": 109.43, "gamma": 109.44}, "sites": [["Gd", "1a", 0, 0, 0], ["Gd", "1a", 0.0318, 0.2173, 0.7483], ["Gd", "1a", 0.8128, 0.5308, 0.781], ["Y", "1a", 0.0321, 0.7165, 0.2502], ["Y", "1a", 0.0654, 0.5007, 0.5638], ["Y", "1a", 0.2506, 0.4686, 0.2832], ["Y", "1a", 0.2818, 0.2492, 0.5306], ["Y", "1a", 0.283, 0.7504, 0.032], ["Y", "1a", 0.3153, 0.0322, 0.7806], ["Y", "1a", 0.4981, 0.998, 0.4976], ["Y", "1a", 0.5309, 0.7827, 0.8137], ["Y", "1a", 0.532, 0.2816, 0.3131], ["Y", "1a", 0.564, 0.4995, 0.0642], ["Y", "1a", 0.7483, 0.966, 0.2804], ["Y", "1a", 0.7813, 0.25, 0.0333], ["Y", "1a", 0.781, 0.7483, 0.5294], ["O", "1a", 0.0104, 0.218, 0.4856], ["O", "1a", 0.0111, 0.4893, 0.303], ["O", "1a", 0.0216, 0.2639, 0.0031], ["O", "1a", 0.0462, 0.4827, 0.8028], ["O", "1a", 0.0523, 0.9752, 0.7678], ["O", "1a", 0.0555, 0.7918, 0.046], ["O", "1a", 0.239, 0.9784, 0.4994], ["O", "1a", 0.2533, 0.2109, 0.2636], ["O", "1a", 0.2722, 0.7823, 0.7928], ["O", "1a", 0.2931, 0.7178, 0.2705], ["O", "1a", 0.316, 0.2917, 0.8008], ["O", "1a", 0.3244, 0.5205, 0.5638], ["O", "1a", 0.51, 0.7068, 0.0203], ["O", "1a", 0.5111, 0.5209, 0.2916], ["O", "1a", 0.5206, 0.0198, 0.2592], ["O", "1a", 0.5413, 0.2381, 0.0624], ["O", "1a", 0.5499, 0.2773, 0.5705], ["O", "1a", 0.5543, 0.0116, 0.7608], ["O", "1a", 0.7369, 0.7383, 0.7567], ["O", "1a", 0.7476, 0.9854, 0.5387], ["O", "1a", 0.7709, 0.4772, 0.9921], ["O", "1a", 0.7889, 0.0208, 0.0728], ["O", "1a", 0.8126, 0.5091, 0.5171], ["O", "1a", 0.8237, 0.7601, 0.3023]], "relaxed_in": "r²SCAN", "starting_structure": "a calculated one from the Materials Project"}, "values": {"largest_longitudinal_e_C_per_m2": 0.04, "largest_longitudinal_d_pC_per_N": 0.2, "largest_shear_d_pC_per_N": 0.2, "size_of_hydrostatic_d_pC_per_N": 0.2, "largest_longitudinal_g_mV_m_per_N": 1.3, "largest_thickness_coupling_k2_percent": 0.0, "largest_shear_thickness_coupling_k2_percent": 0.0, "largest_clamped_film_e31f_C_per_m2": 0.01, "largest_harvesting_figure_GPa": 0.0, "e_C_per_m2": {"e11": 0.01, "e12": 0.01, "e13": 0.0, "e14": 0.0, "e15": -0.01, "e16": 0.0, "e21": 0.01, "e22": 0.02, "e23": 0.01, "e24": -0.01, "e25": 0.0, "e26": 0.0, "e31": -0.02, "e32": -0.02, "e33": -0.03, "e34": 0.01, "e35": 0.0, "e36": 0.0}, "d_pC_per_N": {"d11": 0.1, "d12": 0.0, "d13": 0.0, "d14": 0.0, "d15": -0.1, "d16": 0.1, "d21": 0.0, "d22": 0.1, "d23": 0.0, "d24": -0.1, "d25": 0.0, "d26": 0.0, "d31": 0.0, "d32": 0.0, "d33": -0.1, "d34": 0.1, "d35": 0.1, "d36": 0.0}}, "ground_state": {"method": "r²SCAN", "program": "dft", "energy_above_hull_meV_per_atom": 1, "magnetic_order": "ferrimagnetic", "kind_of_order_is_decided_in_this_method": false}, "notes_on_the_results": {"notes": ["Elastic constants, with the atoms free and no field: C₁₁ = 242, C₁₂ = 99.9, C₁₃ = 100, C₂₂ = 239, C₂₃ = 105, C₃₃ = 239, C₄₄ = 66.9, C₅₅ = 60.5 and C₆₆ = 60.5 GPa, among others.", "The longitudinal e is largest in size along c, which is (x, y, z) = (−0.33, −0.47, 0.82), at −0.04 C/m². Of that, 0.00 comes from the electrons with the atoms held, and −0.04 from the atoms' shifts.", "A plate's most nearly longitudinal thickness vibration has a coupling k² of under 0.1%, however the plate is cut. A shear thickness vibration's k² is under 0.1% in any cut.", "In a film that its substrate holds in the plane, the transverse coefficient e₃₁,f, which is the charge on its faces for a stretch in the plane, is up to 0.01 C/m² in size, with the film's normal along (x, y, z) = (−0.30, −0.87, 0.39). The harvesting figure e₃₁,f²/ε is under 0.1 GPa.", "In size, the largest longitudinal d is 0.2 pC/N, along c, which is (x, y, z) = (−0.33, −0.47, 0.82). The largest voltage coefficient g of a plate with electrodes on its faces, which is d over the free crystal's permittivity, both along its normal, is 1.3 mV m/N, along c, which is (x, y, z) = (−0.33, −0.47, 0.82). The largest shear coefficient of any cut is 0.2 pC/N in size, with the field along (x, y, z) = (0.55, 0.55, 0.64), and the shear in a plane that contains the field. The hydrostatic coefficient, which is the polarisation that an equal pressure on all sides gives, is 0.2 pC/N in size.", "No total e here reaches 0.1 C/m², and two programs' values can differ by 0.02 C/m², so e and the figures that follow from it are rough.", "For comparison, the crystal was relaxed again and calculated wholly in PBEsol. Its volume there is 2.0% smaller. Its gap on the k-mesh is then 3.59 eV. That gives a largest longitudinal e of 0.04 C/m² and d of 0.1 pC/N. That relaxation, and any run in PBEsol with phonons or Berry phases, count in this record's times, but not in its values.", "The remaining notes are on the crystal's structure and ground state.", "The magnetic order is undecided, since the lowest states are too close to rank with confidence."]}, "run_times": {"this_property": ["r²SCAN finite-difference Γ-point phonons with their ground state (40 atoms, 3×3×3 k-mesh, spin-polarised): 2.6 h on 16 vCPUs (Intel Xeon).", "r²SCAN single point with Berry-phase polarisation, 254 runs (40 atoms, 3×3×3 k-mesh, spin-polarised): 32 s to 2.7 min each on 16 vCPUs, summing to 5.2 h.", "HSE06 single point (40 atoms, 8 k-points, spin-polarised): 2.0 min on 16 vCPUs (Intel Xeon).", "HSE06 DFPT permittivity and Born charges with their ground state (40 atoms, 8 k-points, further k-points of its own for the field's response, spin-polarised): 17 min on 32 vCPUs (Intel Xeon).", "PBEsol single point, 2 runs (40 atoms, spin-polarised): 56 s (3×3×3 k-mesh) and 89 s (4×4×4 k-mesh) on 16 vCPUs (Intel Xeon).", "PBEsol relaxation (40 atoms, 3×3×3 k-mesh, spin-polarised, 6 steps): 77 s on 16 vCPUs (Intel Xeon).", "PBEsol single point with band energies, 3 runs (40 atoms, 4×4×4 k-mesh, spin-polarised): from 2.4 min (bands at 22 k-points) to 3.9 min (bands at 82 k-points) on 16 vCPUs (Intel Xeon), summing to 9.3 min.", "PBEsol DFPT Γ-point phonons, permittivity and Born charges with their ground state (40 atoms, 3×3×3 k-mesh, further k-points of its own for the field's response, spin-polarised): 52 min on 16 vCPUs (Intel Xeon).", "PBEsol single point with Berry-phase polarisation, 13 runs (40 atoms, 3×3×3 k-mesh, spin-polarised): 47 to 83 s each on 16 vCPUs (Intel Xeon), summing to 14 min.", "Together these used 156 vCPU-hours."]}}